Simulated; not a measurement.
{"formula": "PaPd6In", "space_group": "P4/mmm", "property": "Bader charges", "method": {"name": "r²SCAN, with Bader's analysis of the density", "program": "our DFT code", "known_error": "In our tests on over 100 crystals, our DFT code's and VASP's mean charges of an element differed by 0.01 e in the median, and by about 0.3 e at most, in perchlorates, where our DFT code's match a calculation with all the electrons."}, "notes": ["Sites are numbered by element in the order of the structure's list, and are given only where an element's atoms differ by 0.05 e or more.", "A Bader charge is not an oxidation state: in a salt it's usually smaller, and in an alloy it also counts how the atoms share the space.", "Our own script averages the atoms' charges, and gives any maximum of the density on a bond between two like atoms of a non-metal or metalloid to those atoms.", "Electrons between the atoms, as in an electride, count as an atom's unless the density has a maximum there.", "The values leave out spin–orbit coupling.", "The remaining notes are on the crystal's structure and ground state.", "Few compounds of Pa have been made, so a missing competing phase is likelier than usual.", "DFT can miss strong correlation in the 5f bands of protactinium, so the real states at the Fermi level may be quite different."], "values": {"mean_charges_e": {"Pa": 1.74, "Pd": -0.42, "In": 0.75}, "charges_of_unlike_sites_e": {"Pd1": -0.49, "Pd2": -0.34, "Pd3": -0.42}, "mean_basin_volumes_Å3": {"Pa": 17.4, "Pd": 16.8, "In": 15.6}}, "structure": {"cell": {"a": 4.078, "c": 8.043}, "sites": [["Pa", "1a", 0, 0, 0], ["Pd", "1c", 0.5, 0.5, 0], ["Pd", "1d", 0.5, 0.5, 0.5], ["Pd", "4i", 0, 0.5, 0.2471], ["In", "1b", 0, 0, 0.5]], "relaxed_in": "r²SCAN", "starting_structure": "a calculated one from the Alexandria database"}, "ground_state": {"method": "r²SCAN", "program": "our DFT code", "energy_above_hull_meV_per_atom": 0, "magnetic_order": "none"}, "run_times": {"this_property": ["Our DFT code, r²SCAN single point with Bader charges (8 atoms, 648 k-points): 56 s on 4 vCPUs (Intel Xeon)."]}}